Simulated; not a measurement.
{"formula": "V2FeRh3", "space_group": "Cmmm", "property": "magnetic moments under pressure", "method": {"name": "r²SCAN, from cells of slightly less and more volume with the shape and atoms relaxed, at 0 K", "program": "dft", "known_error": "In our tests of r²SCAN on three strongly magnetic metals, the net moment's fall with pressure was within 12% of the measured one in two of them, but three times too small in YFe₂, and in 29 crystals whose d ln m/d ln V was 1 or more, another meta-GGA found no magnetic order in half, and typically differed by a factor of two in the rest."}, "notes": ["r²SCAN can give V, Cr or Mn moments that are too large, or that the real metal lacks, and may then make it far too soft. In one test, on ten metals in which a third or more of the atoms were of those elements and had at least 1 μB, three bulk moduli were 24 to 43% below the measured ones, and the rest within 18%.", "The remaining notes are on the crystal's structure and ground state.", "r²SCAN can give a metal moments that are too large, or that the real one lacks, and can choose the wrong order."], "structure": {"cell": {"a": 3.846, "b": 11.604, "c": 3.59}, "sites": [["V", "4i", 0, 0.3378, 0], ["Fe", "2a", 0, 0, 0], ["Rh", "2c", 0.5, 0, 0.5], ["Rh", "4j", 0, 0.1667, 0.5]], "relaxed_in": "r²SCAN", "starting_structure": "a calculated one from the Alexandria database"}, "values": {"log_moment_slope_with_log_volume": 1.83, "hydrostatic_bulk_modulus_GPa": 218}, "ground_state": {"method": "r²SCAN", "program": "dft", "energy_above_hull_meV_per_atom": 0, "magnetic_order": "ferrimagnetic"}, "notes_on_the_results": {"notes": ["With 2% less and more volume (steps of 0.02 in ln V), and the shape and atoms relaxed, in the same magnetic order, the pressure changes by +4.57 and −4.14 GPa, which is a bulk modulus of 218 GPa. Each 1% of volume changes a by 0.36%, b by 0.37% and c by 0.27%.", "The integral of the spin density's size, which is 1.12 μB per atom, changes by −3.60% when squeezed and by +3.70% when stretched, so d ln m/d ln V is 1.83. The net moment changes by +0.009 and −0.014 μB per formula unit."]}, "run_times": {"this_property": ["r²SCAN relaxation in a fixed cell, 6 runs (6 atoms, 1,080 k-points, spin-polarised): from 13 s (1 step) to 22 s (4 steps) on 16 vCPUs (AMD EPYC), summing to 1.8 min."]}}